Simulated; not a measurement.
{"formula": "(C4H4N2)(C6H2O2F4)", "space_group": "P-1", "property": "refractive index and optical absorption", "method": {"name": "r²SCAN+rVV10 by independent particles, moved to HSE06's gap, without excitons, local fields, phonons or spin–orbit coupling", "program": "dft", "known_error": "In our tests on three crystals of molecules or rare-gas atoms the refractive index was 6 to 9% too high, partly because their relaxed cells are denser than the measured ones."}, "notes": ["Local fields, which are strong in a molecule or a molecular ion, would lower the index most along its bonds, and can halve the birefringence, though they hardly changed a carbonate's.", "The onsets rest on HSE06's gap, which is too narrow in such crystals, and leave out excitons, which lower a real edge and so take back much of that error, or reverse it. In our two tests, that gap lay 0.3 and 0.4 eV above the measured edge of absorption.", "Coordinates of k are in the reciprocal axes of the conventional cell."], "caution": "The crystal's structure or ground state is in some doubt; see the notes after the results.", "values": {"refractive_index_at_long_wavelengths": 1.71, "electronic_permittivity": 2.91, "refractive_index_at_589_nm": 1.75, "refractive_index_at_589_nm_by_polarisation": {"at 6° from a": 1.52, "at 23° from b": 1.81, "at 22° from c": 1.89}, "birefringence_at_long_wavelengths": 0.331, "birefringence_at_589_nm": 0.366, "abbe_number": 23, "onset_of_direct_absorption_at_1_per_μm_eV": 3.21, "onset_above_band_gap_eV": 0.36, "onset_of_direct_absorption_at_10_per_μm_eV": 5.31, "direct_absorption_at_589_nm_per_μm": 0, "efficiency_of_an_ideal_solar_cell_0.5_μm_thick_by_direct_absorption_percent": 1.1}, "structure": {"cell": {"a": 3.506, "b": 7.533, "c": 9.324, "alpha": 87.4, "beta": 85.11, "gamma": 77.41}, "sites": [["C", "2i", 0.025, 0.3402, 0.4325], ["C", "2i", 0.1061, 0.6428, 0.4236], ["C", "2i", 0.1381, 0.4822, 0.3505], ["C", "2i", 0.3252, 0.1606, 0.943], ["C", "2i", 0.4003, 0.0024, 0.8649], ["H", "2i", 0.1835, 0.2908, 0.8971], ["H", "2i", 0.3174, 0.3475, 0.1716], ["H", "2i", 0.3209, 0.0041, 0.7552], ["O", "2i", 0.2736, 0.4738, 0.2116], ["N", "2i", 0.4253, 0.1572, 0.0782], ["F", "2i", 0.0368, 0.1816, 0.3696], ["F", "2i", 0.213, 0.7857, 0.3526]], "relaxed_in": "r²SCAN+rVV10", "starting_structure": "a measured one from the Crystallography Open Database"}, "ground_state": {"method": "r²SCAN+rVV10", "program": "dft", "energy_above_hull_meV_per_atom": 352, "magnetic_order": "none"}, "notes_on_the_results": {"notes": ["Every transition is moved up by 1.09 eV, which makes the least direct gap 3.21 eV, as in HSE06. The band gap in HSE06 is 2.86 eV, and without phonons nothing is absorbed between the two.", "The transition across r²SCAN+rVV10's least direct gap, at the zone-boundary point k = (0.5, 0, 0.5), is weak: its Kane energy 2|p|²/m is 0.06 eV, as a mean over polarisations. The first transition at that point whose mean Kane energy is 1 eV or more lies 2.43 eV higher.", "Some polarisation reaches 1 per μm at 3.21 eV, and each has done so by 4.67 eV. But they don't all reach it at once until 5.32 eV.", "Up to 10 eV, the mean ε₂, smoothed by 0.1 eV, has 5 peaks, of which the lowest in energy and the most prominent are 6.7 at 5.6 eV, 5.6 at 6.7 eV, 1.2 at 8.2 eV and 1.3 at 8.6 eV.", "Sunlight (AM1.5G) offers 2.7 mA/cm² above the band gap of 2.86 eV, of which a film 500 nm thick on a mirror, with no reflection at its front, absorbs 0.5 by direct transitions. With only the radiative loss of a perfect absorber with that gap, a film's efficiency would be 1.1%. With so indirect a gap a real film also absorbs with a phonon's help, as silicon does, and could be far more efficient.", "The remaining notes are on the crystal's structure and ground state.", "Its volume ends 8% smaller than in the measured structure from which it began. The calculation leaves out thermal and zero-point expansion.", "In our tests on crystals of molecules, so narrow a gap in r²SCAN+rVV10 was typically 25 to 40% narrower than HSE06's, which may itself be too narrow."]}, "run_times": {"this_property": ["HSE06 single point with band energies (24 atoms, 48 k-points, bands at 6 k-points): 13 s on 16 vCPUs (AMD EPYC).", "r²SCAN+rVV10 single point with independent-particle optics (24 atoms, 80 k-points, 20-point k-mesh for the optics, 107 bands, k·p interpolation between the k-points): 13 s on 16 vCPUs (AMD EPYC).", "r²SCAN+rVV10 single point with independent-particle optics (24 atoms, 80 k-points, 1 k-point for the optics, 32 empty bands): 15 s on 16 vCPUs (AMD EPYC).", "Together these used 11 vCPU-minutes."]}}